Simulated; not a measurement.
{"formula": "Rb3Sn2(SO4)2Cl3", "space_group": "C2/m", "property": "spin–orbit splittings at the band edges", "method": {"name": "r²SCAN with spin–orbit coupling", "program": "dft", "known_error": "In our tests on 11 semiconductors with no atom heavier than tellurium, r²SCAN's split-off energies were typically 5% under the measured ones (in Carrier and Wei, arXiv:cond-mat/0403409), while its gaps are usually too narrow, and its spin splittings have had only one test against measurement (Sakano et al., arXiv:1205.3005)."}, "notes": ["The bands, and so the gap, were made self-consistent with spin–orbit coupling, with no atom moved.", "The crystal has an inversion, which with time reversal keeps every level twofold, so no band's spins are split.", "Coordinates of k are in the reciprocal axes of the conventional cell.", "The remaining notes are on the crystal's structure and ground state.", "The gap in r²SCAN is typically 20 to 30% too narrow, by our tests."], "values": {"r²SCAN_gap_without_the_coupling_eV": 3.34, "r²SCAN_gap_with_the_coupling_eV": 3.3, "valence_top_at": "zone-boundary point k = (0.5, 0.5, −0.5)", "conduction_bottom_at": "zone-boundary point k = (1, 0, −0.5)", "valence_spin_splitting_meV": 0, "valence_spin_splitting_coefficient_α_eV_Å": 0, "conduction_spin_splitting_meV": 0, "conduction_spin_splitting_coefficient_α_eV_Å": 0}, "structure": {"cell": {"a": 21.33, "b": 5.209, "c": 6.977, "beta": 95.84}, "sites": [["Rb", "2a", 0, 0, 0], ["Rb", "4i", 0.2043, 0, 0.2385], ["Sn", "4i", 0.4149, 0, 0.41], ["S", "4i", 0.1734, 0, 0.7362], ["Cl", "2c", 0, 0, 0.5], ["Cl", "4i", 0.4099, 0, 0.7692], ["O", "4i", 0.1239, 0, 0.8659], ["O", "4i", 0.2368, 0, 0.8364], ["O", "8j", 0.1668, 0.2315, 0.6049]], "relaxed_in": "r²SCAN", "starting_structure": "a calculated one from the Open Quantum Materials Database"}, "ground_state": {"method": "r²SCAN", "program": "dft", "energy_above_hull_meV_per_atom": 42, "magnetic_order": "none"}, "notes_on_the_results": {"notes": ["Without the coupling, neither edge is a threefold level that lies clear of the other bands, so no split-off energy is given."]}, "run_times": {"this_property": ["r²SCAN+SOC single point with band energies (18 atoms, 30 k-points, with a search for the band edges over many further k-points): 11 s on 16 vCPUs (AMD EPYC)."]}}